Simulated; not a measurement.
{"formula": "YScP2", "space_group": "R-3m", "property": "plasma frequency and Fermi velocity", "method": {"name": "r²SCAN", "program": "The DFT code and BoltzTraP2 26.3.1", "known_error": "In our tests on 28 metals, its plasma frequencies missed the measured ones by 13% in the median and were mostly too high, most of all in the magnets Fe and FeSn, at 1.7 and 2.6 times the measured."}, "notes": ["BoltzTraP2 interpolated the bands from 290 irreducible k-points. The sums over the Fermi surface are at 300 K, without spin–orbit coupling. The plasma frequency is Drude's, unscreened. All electrons are taken to have one mean free path λ, which isn't calculated. Correlations that make electrons heavier are left out."], "structure": {"cell": {"a": 3.895, "c": 19.03}, "sites": [["Y", "3a", 0, 0, 0], ["Sc", "3b", 0, 0, 0.5], ["P", "6c", 0, 0, 0.2449]], "relaxed_in": "r²SCAN", "starting_structure": "a calculated one from the Alexandria database"}, "values": {"plasma_frequency_eV": 2.27, "rms_fermi_velocity_1e5_m_per_s": 6.76, "resistivity_times_mean_free_path_1e-16_ohm_m2": 65.4, "lowest_plasma_frequency_eV": 2.26, "highest_plasma_frequency_eV": 2.29, "resistivity_times_mean_free_path_along_best_axis_1e-16_ohm_m2": 64.6, "resistivity_times_mean_free_path_along_worst_axis_1e-16_ohm_m2": 65.8}, "ground_state": {"method": "r²SCAN", "program": "dft", "energy_above_hull_meV_per_atom": 20, "magnetic_order": "none"}, "notes_on_the_results": {"notes": ["The plasma frequency is 2.26 eV in the ab plane and 2.29 along c, with a root mean square of 2.27. On their own k-mesh, these sums have 0.090 states per eV and atom at the Fermi level.", "The resistivity times λ is 65.8 × 10⁻¹⁶ Ω m² in the ab plane and 64.6 along c, with a harmonic mean of 65.4."]}, "run_times": {"this_property": ["r²SCAN single point with band energies, 3 runs (4 atoms, 500 k-points): from 5 s (bands at 98 k-points) to 12 s (bands at 320 k-points) on 4 vCPUs (AMD EPYC), summing to 28 s.", "BoltzTraP2, band interpolation and Boltzmann transport, 2 runs (4 atoms, 4 bands): 7 s (98 irreducible k-points) and 7 s (290 irreducible k-points) on 4 vCPUs (Intel Xeon).", "Together these used 2.8 vCPU-minutes."]}}